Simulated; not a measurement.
{"formula": "BaSr2Sb2", "space_group": "P-3m1", "property": "Seebeck coefficient against doping and temperature", "of": {"carriers": "holes"}, "method": {"name": "Boltzmann equation at a constant relaxation time, on HSE06's bands with spin–orbit coupling, as our own script fitted them to its levels and r²SCAN's", "program": "The DFT code and BoltzTraP2 26.3.1", "known_error": "In our only tests with gaps over 1 eV in r²SCAN, on three oxides and TiCoSb, whose gaps reach 2.2 eV, it fell short of all 14 measured coefficients, typically by a third. Our checks add no k-points between the lines that a note describes, so a value can occasionally be off by several times what they show, above all where many bands cross near an edge, as in a supercell."}, "notes": ["Each mass is that of one parabolic band with as many holes and the same conductivity or Seebeck coefficient.", "The values without an axis are for grains of all orientations side by side.", "While one sign of carrier conducts, the coefficient depends on how the relaxation time changes with energy, and not on its length. The second set of values has scattering in proportion to the density of states, which in doped crystals missed measurements by more, nearly always falling short, and sometimes had the wrong sign.", "Doping only moves the Fermi level in the static crystal's bands, which is crude at 10²¹ per cm³. Phonon drag and polarons are left out, and whether the crystal can be so doped or so heated isn't calculated.", "The remaining notes are on the crystal's structure and ground state.", "The gap in r²SCAN+rVV10 is typically 20 to 30% too narrow, by our tests."], "caution": "Some of these results are doubtful; see the notes after them.", "structure": {"cell": {"a": 5.442, "c": 8.193}, "sites": [["Ba", "1a", 0, 0, 0], ["Sr", "2d", "1/3", "2/3", 0.3484], ["Sb", "2d", "1/3", "2/3", 0.765]], "relaxed_in": "r²SCAN+rVV10", "starting_structure": "a calculated one, made by putting other elements into a structure from the Materials Project or the Crystallography Open Database and relaxing it with the learned potential PET-OMat"}, "values": {"net_doping_per_cm3": [1e+18, 1e+19, 1e+20, 1e+21], "seebeck_coefficient_microvolt_per_K": {"300 K": [486, 291, 124, 70], "600 K": [612, 416, 232, 108], "900 K": [691, 494, 302, 137]}, "seebeck_coefficient_with_scattering_by_density_of_states_microvolt_per_K": {"300 K": [426, 232, 63, -28], "600 K": [525, 328, 139, 3], "900 K": [595, 398, 204, 40]}, "seebeck_coefficient_by_axis_microvolt_per_K": {"a": {"300 K": [521, 327, 163, 103], "600 K": [676, 479, 293, 142], "900 K": [742, 545, 350, 166]}, "c": {"300 K": [476, 280, 109, 29], "600 K": [580, 382, 195, 61], "900 K": [650, 452, 259, 95]}}, "conductivity_over_relaxation_time_1e18_per_ohm_m_s": {"300 K": [0.04, 0.39, 3.3, 17], "600 K": [0.026, 0.26, 2.3, 15], "900 K": [0.017, 0.17, 1.6, 12]}, "conductivity_over_relaxation_time_by_axis_1e18_per_ohm_m_s": {"a": {"300 K": [0.014, 0.14, 1.4, 14], "600 K": [0.013, 0.13, 1.3, 13], "900 K": [0.012, 0.12, 1.2, 11]}, "c": {"300 K": [0.093, 0.9, 7.1, 23], "600 K": [0.052, 0.51, 4.4, 19], "900 K": [0.029, 0.29, 2.6, 15]}}, "undoped_seebeck_coefficient_microvolt_per_K": {"900 K": -353}, "undoped_seebeck_coefficient_with_scattering_by_density_of_states_microvolt_per_K": {"900 K": -301}, "undoped_seebeck_coefficient_by_axis_microvolt_per_K": {"a": {"900 K": -490}, "c": {"900 K": -168}}, "undoped_conductivity_over_relaxation_time_1e18_per_ohm_m_s": {"900 K": 0.00053}, "undoped_conductivity_over_relaxation_time_by_axis_1e18_per_ohm_m_s": {"a": {"900 K": 0.00045}, "c": {"900 K": 0.00067}}, "undoped_carriers_of_each_sign_per_cm3": {"900 K": 1e+16}, "fermi_level_below_the_valence_band_top_eV": {"300 K": [-0.08, -0.02, 0.06, 0.21], "600 K": [-0.24, -0.12, 0.01, 0.18], "900 K": [-0.44, -0.26, -0.08, 0.14]}, "conductivity_mass_in_electron_masses": {"300 K": [0.7, 0.72, 0.86, 1.7], "600 K": [1.1, 1.1, 1.2, 1.9], "900 K": [1.6, 1.6, 1.7, 2.4]}, "seebeck_mass_in_electron_masses": {"300 K": [0.94, 0.95, 1.0, 2.4], "600 K": [1.3, 1.3, 1.4, 2.0], "900 K": [1.5, 1.6, 1.6, 1.8]}, "highest_power_factor_over_relaxation_time_1e10_W_per_m_K2_s": {"300 K": 8.3, "600 K": 17, "900 K": 23}, "doping_at_that_power_factor_per_cm3": {"300 K": 1e+21, "600 K": 7e+20, "900 K": 6e+20}, "seebeck_coefficient_at_that_power_factor_microvolt_per_K": {"300 K": 70, "600 K": 123, "900 K": 167}, "with_a_coefficient_of_at_least_100_microvolt_per_K": {"highest_power_factor_over_relaxation_time_1e10_W_per_m_K2_s": {"300 K": 5.1}, "doping_at_that_power_factor_per_cm3": {"300 K": 7e+19}, "seebeck_coefficient_at_that_power_factor_microvolt_per_K": {"300 K": 144}}, "gap_of_these_bands_eV": 1.58}, "ground_state": {"method": "r²SCAN+rVV10", "program": "dft", "energy_above_hull_meV_per_atom": 7, "magnetic_order": "none"}, "notes_on_the_results": {"notes": ["The bands are r²SCAN's, corrected by a fit to HSE06's own levels at 65 k-points. Near the edges the fit misses a point that is left out of it by about 11 meV, on average.", "The bands have a gap of 1.58 eV, against a gap of 1.37 eV in r²SCAN with spin–orbit coupling.", "Within 0.3 eV of their top, the valence bands have maxima at Γ (one valley) and at A (one valley, 0.29 eV lower). Valleys with a barrier of under 15 meV between them count as one. Where two bands cross, the interpolation can make the crossing look like a valley.", "The sums count the calculated bands' states within 1.2 eV of the band edges, with BoltzTraP2's limit on the Fermi function's argument (fd._FD_XMAX) set to 60. For the second set, our script finds the mean squared velocity at each energy in bins of 0.005 meV, on up to eight randomly shifted k-meshes.", "BoltzTraP2 interpolated the bands from 414 k-points that symmetry leaves distinct, and misses further points near the edges by about 1 meV. The crystal's lattice planes lie up to 8.2 Å apart, so each k-point near a band edge was put on a line of 20 across the zone, at right angles to those planes. As a check, the sums were repeated with lines of half as many, and with a Fourier series that is smoother from one line to the next, each time with other random shifts. That changes the given tables of Seebeck coefficients and conductivities by 1% or less, with a coefficient's size taken as at least 86 μV/K and at most 500.", "The undoped values hang on the gap, and the coefficient above all on the assumption that electrons and holes have the same relaxation time. At 900 K they hold only for a perfect crystal, since a real one's defects can outnumber so few carriers. At 300 and 600 K so few carriers cross the gap that they aren't given.", "The highest power factor is sought among the dopings of 10¹⁷ to 10²¹ per cm³ that give the coefficient the carriers' own sign, and leave the Fermi level within 0.5 eV of the gap. At 300 K it is still rising at one of those limits. At 300 K its coefficient is under 100 μV/K in size, so the carriers' own conduction of heat would leave a poor thermoelectric."]}, "run_times": {"this_property": ["r²SCAN single point, 2 runs (5 atoms): 6 s (75 k-points) and 12 s (240 k-points) on 4 vCPUs (AMD EPYC).", "r²SCAN single point with band energies, 2 runs (5 atoms, 75 k-points): 7 s (bands at 9 k-points) and 11 s (bands at 38 k-points) on 4 vCPUs (AMD EPYC).", "r²SCAN+SOC single point with band energies, 2 runs (5 atoms, 75 k-points): 8 s (bands at 31 k-points) and 17 s (bands at 96 k-points) on 16 vCPUs (AMD EPYC).", "r²SCAN+SOC single point with band energies, 3 runs (5 atoms, 75 k-points): from 13 s (bands at 4 k-points) to 15 s (bands at 12 k-points) on 4 vCPUs (AMD EPYC), summing to 42 s.", "Gaussian-process model of a hybrid's correction to the bands, 4 runs: 1 to 2 s each on 4 vCPUs (AMD EPYC), summing to 5 s.", "HSE06+SOC single point with band energies, 3 runs (5 atoms, 36 k-points, light settings): from 81 s (bands at 18 k-points) to 94 s (bands at 22 k-points) on 16 vCPUs (AMD EPYC), summing to 4.3 min.", "r²SCAN+SOC single point with band energies, 2 runs (5 atoms, 75 k-points): 16 s (bands at 160 k-points) and 17 s (bands at 161 k-points) on 16 vCPUs (Intel Xeon).", "BoltzTraP2, band interpolation and Boltzmann transport, 3 runs (5 atoms, 7 bands): from 10 s to 14 s (both of those: 414 irreducible k-points) on 4 vCPUs (AMD EPYC), summing to 35 s.", "BoltzTraP2, band interpolation and search for valleys (5 atoms, 7 bands, 99 irreducible k-points): 2 s on 4 vCPUs (AMD EPYC).", "Together these used 93 vCPU-minutes."]}}